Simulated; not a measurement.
{"subject": "A step of wet etching: the Si–Si bond of Si(OH)₃–Si(SiH₃)(GeH₃)₂, attacked in water by water, with 3 further water molecules", "context": "The cluster is a free molecule that stands for one site of SiGe, with no lattice to hold it. The etchant is met in rinses and every aqueous bath. Clusters and etchants are crossed systematically, so this needn't be a workable etch, and one step's rate isn't a film's etch rate.", "cluster_smiles": "O[Si:1](O)(O)[Si:2]([SiH3])([GeH3])[GeH3]", "etchant_smiles": "[OH2:3]", "numbered_atoms": "1 is the centre, 2 leaves it, and 3 or an atom like it attacks. Protons on N, O, S and halogens are free to move, so the names are of the starting forms.", "total_charge": 0, "method": {"search": "A learned potential (OrbMol-v2), with a correction for the solvent that we fitted to DFT, searched at random for the complexes, intermediates and saddles, with protons passing directly or by way of the other molecules. It kept only paths on which the named etchant breaks the named bond, though a water may bind the centre too, and which leave the cluster's other bonds whole. So an attack by another of the molecules, on another bond or on a capping group may be faster. Most of that search ran on a quicker network that we taught to copy the potential, which then refined the lowest. All structures are closed shells, so no path by way of radicals, or of the solid's own electrons and holes, was searched.", "structures_and_vibrations": "B3LYP-D4 in PySCF, in a C-PCM continuum of water with SMD's radii (but at least 2 Å for metals), then converged the lowest candidates, followed each saddle downhill to both its ends by relaxations in short steps, and gave the vibrations, by differences of its forces. Its basis is def2-SVP on H to F, and def2-TZVP on heavier atoms without the main groups' f functions, with diffuse functions on N, chalcogens and halogens. Every structure, vibration and energy here is from DFT or beyond. ", "energies": "Final energies are single points by PySCF, in the def2-TZVPD basis with density fitting, in SMD's continuum of water at 25 °C, with SMD18's radii for Br and I and at least 2 Å for each metal. Elements past Kr have def2's scalar-relativistic core potentials, and there is no other relativity, no spin–orbit coupling and no counterpoise correction. The second continuum is C-PCM, with 1.2 times the van der Waals radii (1.32 Å for H, and at least 2.4 Å for metals) and no surface tensions. The values in a vacuum are on the same structures. There most ions with two or more negative charges don't bind their last electrons, which only the basis holds in. CCSD(T) is a composite estimate of its basis limit in a vacuum, with ωB97M-V's solvation energy added: Hartree–Fock in quadruple zeta, MP2's correlation extrapolated from triple and quadruple zeta (both by PySCF), and Psi4's DLPNO-CCSD(T) less its local MP2 in triple zeta, with its normal cut-offs, but for a tight one on pairs and looser ones on triples. The bases are jun-cc-pV(n+d)Z for H, B to F and Al to Cl, cc-pwCVnZ for the d block, and aug-cc-pwCVnZ less its highest diffuse shell for the heavier p block, with core potentials from Cu on. The d block's outer cores and the heavier p block's d shells are correlated, and other cores are frozen. On 14 small reactions of ours, the local approximation was 0.014 eV (0.6% of their mean size) from canonical CCSD(T) on average, and at most 0.04 eV (3%), and bound every complex a little too weakly.", "charges_and_bond_orders": "Charges, Wiberg's bond orders (both in intrinsic atomic orbitals) and frontier levels are ωB97M-V's in SMD. Atoms are numbered by their lines in that point's own structure, and angles are in degrees.", "free_energies": "A free energy adds to each method's energy the zero-point and thermal terms of a rigid rotor and harmonic oscillator, with Grimme's free-rotor entropy for soft modes, at 1 mol/L. Each state is the lowest arrangement that was found for it, with no symmetry number or entropy of conformers, so values are for one bond. Changes of conformer and of hydrogen bonds, the moves of protons away from an intermediate's centre or within the reactants' and products' complexes, and a metal's uptake of water are all taken to be fast.", "barriers_and_rates": "The barrier is the largest rise in free energy along the path, from the separate reactants, their complex, or any intermediate that is reached before that rise's top. B3LYP-D4, with estimated thermal terms, judges which minima off the path are so reached. But where such a minimum seemed deep enough to raise the barrier, and its way in lay within about 30 kJ/mol of that top, ωB97M-V at 25 °C settles it for all methods. Every method's barrier is along the path that is lowest by ωB97M-V, which needn't be its own lowest. Rates are Eyring's, with no tunnelling or recrossing. The continuum is that of pure water at 25 °C at every temperature, which is a rough stand-in for a hot or concentrated bath, and its own entropy is counted in the energy. Bringing molecules together costs a gas's entropy here, so a barrier from the separate reactants probably grows too fast with temperature, by roughly 15 kJ/mol in 100 K, and these rates give no reliable activation energy."}, "known_errors": "These calculations missed their check against measurements, in every method. On 31 measured rates of molecules in water, ωB97M-V's barriers are 13 kJ/mol (17%) off on average, which is over a hundredfold in rate. It orders 49 of 53 clearly different pairs of molecules' rates rightly, but its differences are about as far off as the measured ones are large. Against 19 etch rates of Si, Ge and their compounds, each taken as one site's barrier, it's 27 kJ/mol (30%) off, and orders only 16 of 21 clear pairs rightly, so it doesn't predict selectivities. Its 22 activation energies are 30 kJ/mol (51%) too low on average. No molecule tested an oxidation, fluoride's attack on Si, or any bond of Si or Ge but Si–O, and nothing tested HfO₂, ZrO₂, a low-k film or any III–V compound but AlN. For Si–Si and Si–H bonds, ωB97M-V's barriers are 4 kJ/mol (5%) off on average against five etch rates of silicon, in baths with no oxidant. In our own tests, three new searches in place of the one, with an earlier and less thorough way of following them up, moved 102 barriers by 4 kJ/mol (6%) on average, 13 of them by over 10, and by at most 26. Converging and vibrating the structures again in a triple-zeta basis on every atom moved 21 smaller cases' barriers by 1.2 kJ/mol (1.4%) on average, and by at most 4. The forces leave out the grid's response. Adding it, on a finer grid, moved 34 structures' free energies by 0.3 kJ/mol on average (0.4% of a typical barrier), and by at most 3.", "separate_reactants": {"about": "The zero of every level is the cluster alone at 1 mol/L, and the etchant together with its waters at 13.8 mol/L, which is pure water's 55.3 shared among such clusters, each in the continuum.", "cluster": {"centre": "Si2", "centre's_charge": 1.59, "centre's_neighbours": [{"atoms": "Si2–Si5", "group": "Si(Ge)(Ge)(Si), which leaves", "length_ang": 2.329, "bond_order": 0.88, "charge": -0.2}, {"atoms": "Si2–O1", "group": "OH", "length_ang": 1.65, "bond_order": 0.74, "charge": -0.91, "hydrogen_bonds_accepted": 0, "angle_from_the_leaving_atom": 114}, {"atoms": "Si2–O3", "group": "OH", "length_ang": 1.65, "bond_order": 0.74, "charge": -0.91, "hydrogen_bonds_accepted": 0, "angle_from_the_leaving_atom": 114}, {"atoms": "Si2–O4", "group": "OH", "length_ang": 1.65, "bond_order": 0.76, "charge": -0.91, "hydrogen_bonds_accepted": 0, "angle_from_the_leaving_atom": 106}], "highest_filled_eV": -9.524, "lowest_empty_eV": 0.748, "imaginary_modes_counted_as_real_per_cm": ["32i"]}, "etchant_with_its_waters": {"molecules": "4 H₂O", "highest_filled_eV": -11.552}}, "mechanism": "associative: the centre takes a new group, and the bond breaks afterwards", "lowest_path_found": [{"point": "the reactants' complex", "molecules": "Ge₂Si₃H₁₂O₃ + 4 H₂O", "free_energy_at_25_C_kJ_per_mol": {"ωB97M-V": 5.0, "PBE0-D3(BJ)": -1.3, "r²SCAN-D4": -0.1, "LC-ωPBE-D3(BJ)": 6.0, "ωB97M-V in C-PCM": 17.1}, "energy_without_thermal_terms_by_ωB97M-V_kJ_per_mol": -53.1, "centre": "Si2", "centre's_charge": 1.61, "centre's_neighbours": [{"atoms": "Si2–Si5", "group": "Si(Ge)(Ge)(Si), which leaves", "length_ang": 2.344, "bond_order": 0.84, "charge": -0.23}, {"atoms": "Si2–O1", "group": "OH", "length_ang": 1.657, "bond_order": 0.71, "charge": -0.9, "hydrogen_bonds_accepted": 1, "angle_from_the_leaving_atom": 110}, {"atoms": "Si2–O3", "group": "OH", "length_ang": 1.634, "bond_order": 0.78, "charge": -0.93, "hydrogen_bonds_accepted": 0, "angle_from_the_leaving_atom": 112}, {"atoms": "Si2–O4", "group": "OH", "length_ang": 1.64, "bond_order": 0.77, "charge": -0.93, "hydrogen_bonds_accepted": 0, "angle_from_the_leaving_atom": 111}], "imaginary_modes_counted_as_real_per_cm": ["8i"]}, {"point": "saddle 1", "what": "Between the two ends of its descents, Si2–O11 forms.", "unstable_mode_per_cm": "109i", "that_mode_mostly_changes": ["Si2–O11"], "free_energy_at_25_C_kJ_per_mol": {"ωB97M-V": 54.6, "PBE0-D3(BJ)": 60.5, "r²SCAN-D4": 55.7, "LC-ωPBE-D3(BJ)": 61.3, "ωB97M-V in C-PCM": 57.3}, "energy_without_thermal_terms_by_ωB97M-V_kJ_per_mol": -5.5, "centre": "Si2", "centre's_charge": 1.56, "centre's_neighbours": [{"atoms": "Si2–Si5", "group": "Si(Ge)(Ge)(Si), which leaves", "length_ang": 2.342, "bond_order": 0.87, "charge": -0.17}, {"atoms": "Si2–O1", "group": "OH", "length_ang": 1.662, "bond_order": 0.73, "charge": -0.91, "hydrogen_bonds_accepted": 0, "angle_from_the_leaving_atom": 121}, {"atoms": "Si2–O3", "group": "OH", "length_ang": 1.681, "bond_order": 0.69, "charge": -0.87, "hydrogen_bonds_accepted": 1, "angle_from_the_leaving_atom": 116}, {"atoms": "Si2–O4", "group": "OH", "length_ang": 1.702, "bond_order": 0.66, "charge": -0.93, "hydrogen_bonds_accepted": 0, "angle_from_the_leaving_atom": 101}, {"atoms": "Si2–O11", "group": "OH₂", "length_ang": 2.293, "bond_order": 0.21, "charge": -0.74, "hydrogen_bonds_accepted": 0, "angle_from_the_leaving_atom": 83}]}, {"point": "intermediate 1", "what": "an adduct", "molecules": "Ge₂Si₃H₁₄O₄ + 3 H₂O", "free_energy_at_25_C_kJ_per_mol": {"ωB97M-V": 46.7, "PBE0-D3(BJ)": 48.6, "r²SCAN-D4": 46.4, "LC-ωPBE-D3(BJ)": 47.8, "ωB97M-V in C-PCM": 62.8}, "energy_without_thermal_terms_by_ωB97M-V_kJ_per_mol": -14.3, "centre": "Si2", "centre's_charge": 1.57, "centre's_neighbours": [{"atoms": "Si2–Si5", "group": "Si(Ge)(Ge)(Si), which leaves", "length_ang": 2.357, "bond_order": 0.83, "charge": -0.2}, {"atoms": "Si2–O1", "group": "OH", "length_ang": 1.689, "bond_order": 0.68, "charge": -0.88, "hydrogen_bonds_accepted": 1, "angle_from_the_leaving_atom": 118}, {"atoms": "Si2–O3", "group": "OH", "length_ang": 1.734, "bond_order": 0.62, "charge": -0.94, "hydrogen_bonds_accepted": 0, "angle_from_the_leaving_atom": 95}, {"atoms": "Si2–O4", "group": "OH", "length_ang": 1.675, "bond_order": 0.72, "charge": -0.91, "hydrogen_bonds_accepted": 0, "angle_from_the_leaving_atom": 119}, {"atoms": "Si2–O12", "group": "OH₂", "length_ang": 2.002, "bond_order": 0.33, "charge": -0.72, "hydrogen_bonds_accepted": 0, "angle_from_the_leaving_atom": 91}], "imaginary_modes_counted_as_real_per_cm": ["3i"]}, {"point": "saddle 2", "what": "Between the two ends of its descents, Si2–Si5 breaks and H29 moves from O3 to O11.", "unstable_mode_per_cm": "50i", "that_mode_mostly_changes": ["Si2–Si5"], "free_energy_at_25_C_kJ_per_mol": {"ωB97M-V": 83.9, "PBE0-D3(BJ)": 76.7, "r²SCAN-D4": 71.0, "LC-ωPBE-D3(BJ)": 95.4, "ωB97M-V in C-PCM": 86.4}, "energy_without_thermal_terms_by_ωB97M-V_kJ_per_mol": 22.0, "centre": "Si2", "centre's_charge": 1.77, "centre's_neighbours": [{"atoms": "Si2–Si5", "group": "Si(Ge)(Ge)(Si), which leaves", "length_ang": 2.87, "bond_order": 0.42, "charge": -0.4}, {"atoms": "Si2–O1", "group": "OH", "length_ang": 1.677, "bond_order": 0.69, "charge": -0.87, "hydrogen_bonds_accepted": 1, "angle_from_the_leaving_atom": 87}, {"atoms": "Si2–O3", "group": "OH", "length_ang": 1.719, "bond_order": 0.59, "charge": -0.86, "hydrogen_bonds_accepted": 1, "angle_from_the_leaving_atom": 177}, {"atoms": "Si2–O4", "group": "OH", "length_ang": 1.662, "bond_order": 0.74, "charge": -0.9, "hydrogen_bonds_accepted": 0, "angle_from_the_leaving_atom": 87}, {"atoms": "Si2–O12", "group": "OH", "length_ang": 1.673, "bond_order": 0.7, "charge": -0.86, "hydrogen_bonds_accepted": 1, "angle_from_the_leaving_atom": 86}], "other_changing_bonds": [{"atoms": "O3–H29", "length_ang": 1.508, "bond_order": 0.2}, {"atoms": "O11–H29", "length_ang": 1.038, "bond_order": 0.63}]}, {"point": "intermediate 2", "what": "an intermediate with the bond broken and a new group on the centre", "molecules": "SiH₄O₄ + Ge₂Si₂H₉⁻ + H₃O⁺ + 2 H₂O", "free_energy_at_25_C_kJ_per_mol": {"ωB97M-V": 45.9, "PBE0-D3(BJ)": 41.1, "r²SCAN-D4": 34.8, "LC-ωPBE-D3(BJ)": 63.3, "ωB97M-V in C-PCM": 55.5}, "energy_without_thermal_terms_by_ωB97M-V_kJ_per_mol": -10.4, "centre": "Si2", "centre's_charge": 1.96, "centre's_neighbours": [{"atoms": "Si2–Si5", "group": "Si(Ge)(Ge)(Si), which leaves", "length_ang": 4.334, "bond_order": 0, "charge": -0.45}, {"atoms": "Si2–O1", "group": "OH", "length_ang": 1.637, "bond_order": 0.72, "charge": -0.89, "hydrogen_bonds_accepted": 1, "angle_from_the_leaving_atom": 118}, {"atoms": "Si2–O3", "group": "OH", "length_ang": 1.631, "bond_order": 0.76, "charge": -0.91, "hydrogen_bonds_accepted": 0, "angle_from_the_leaving_atom": 133}, {"atoms": "Si2–O4", "group": "OH", "length_ang": 1.623, "bond_order": 0.78, "charge": -0.91, "hydrogen_bonds_accepted": 0, "angle_from_the_leaving_atom": 44}, {"atoms": "Si2–O12", "group": "OH", "length_ang": 1.646, "bond_order": 0.71, "charge": -0.88, "hydrogen_bonds_accepted": 1, "angle_from_the_leaving_atom": 68}]}, {"point": "saddle 3", "what": "Between the two ends of its descents, H30 moves from O11 to Si5.", "unstable_mode_per_cm": "832i", "that_mode_mostly_changes": ["O11–H30", "Si5–H30"], "free_energy_at_25_C_kJ_per_mol": {"ωB97M-V": 42.3, "PBE0-D3(BJ)": 37.8, "r²SCAN-D4": 26.3, "LC-ωPBE-D3(BJ)": 55.5, "ωB97M-V in C-PCM": 49.2}, "energy_without_thermal_terms_by_ωB97M-V_kJ_per_mol": -1.4, "note": "By ωB97M-V, with the thermal terms, it lies under a neighbouring minimum, and so is no barrier from that side.", "centre": "Si2", "centre's_charge": 1.96, "centre's_neighbours": [{"atoms": "Si2–Si5", "group": "Si(Ge)(Ge)(Si), which leaves", "length_ang": 4.575, "bond_order": 0, "charge": -0.33}, {"atoms": "Si2–O1", "group": "OH", "length_ang": 1.637, "bond_order": 0.75, "charge": -0.9, "hydrogen_bonds_accepted": 0, "angle_from_the_leaving_atom": 41}, {"atoms": "Si2–O3", "group": "OH", "length_ang": 1.625, "bond_order": 0.78, "charge": -0.94, "hydrogen_bonds_accepted": 0, "angle_from_the_leaving_atom": 111}, {"atoms": "Si2–O4", "group": "OH", "length_ang": 1.633, "bond_order": 0.75, "charge": -0.92, "hydrogen_bonds_accepted": 0, "angle_from_the_leaving_atom": 135}, {"atoms": "Si2–O12", "group": "OH", "length_ang": 1.645, "bond_order": 0.71, "charge": -0.88, "hydrogen_bonds_accepted": 1, "angle_from_the_leaving_atom": 74}], "other_changing_bonds": [{"atoms": "Si5–H30", "length_ang": 1.899, "bond_order": 0.47}, {"atoms": "O11–H30", "length_ang": 1.197, "bond_order": 0.44}]}, {"point": "the products' complex", "molecules": "SiH₄O₄ + Ge₂Si₂H₁₀ + 3 H₂O", "free_energy_at_25_C_kJ_per_mol": {"ωB97M-V": -87.1, "PBE0-D3(BJ)": -70.1, "r²SCAN-D4": -82.7, "LC-ωPBE-D3(BJ)": -76.3, "ωB97M-V in C-PCM": -72.5}, "energy_without_thermal_terms_by_ωB97M-V_kJ_per_mol": -134.2, "centre": "Si2", "centre's_charge": 1.94, "centre's_neighbours": [{"atoms": "Si2–Si5", "group": "SiH(Ge)(Ge)(Si), which leaves", "length_ang": 4.426, "bond_order": 0, "charge": 0.08}, {"atoms": "Si2–O1", "group": "OH", "length_ang": 1.637, "bond_order": 0.73, "charge": -0.91, "hydrogen_bonds_accepted": 1}, {"atoms": "Si2–O3", "group": "OH", "length_ang": 1.642, "bond_order": 0.73, "charge": -0.92, "hydrogen_bonds_accepted": 0}, {"atoms": "Si2–O4", "group": "OH", "length_ang": 1.621, "bond_order": 0.79, "charge": -0.94, "hydrogen_bonds_accepted": 0}, {"atoms": "Si2–O12", "group": "OH", "length_ang": 1.641, "bond_order": 0.74, "charge": -0.92, "hydrogen_bonds_accepted": 0}], "imaginary_modes_counted_as_real_per_cm": ["59i"]}], "barrier": {"at_25_C_kJ_per_mol": {"ωB97M-V": 83.9, "PBE0-D3(BJ)": 78.0, "r²SCAN-D4": 71.1, "LC-ωPBE-D3(BJ)": 95.4, "ωB97M-V in C-PCM": 86.4}, "range_over_the_methods_kJ_per_mol": 24.3, "that_range_as_percent_of_ωB97M-V's_barrier": 29, "by_ωB97M-V_it_runs": "from the separate reactants to saddle 2", "its_parts_by_ωB97M-V_kJ_per_mol": {"energy_in_a_vacuum": 17.3, "the_continuum": 4.7, "zero_point_energy": 11.6, "thermal_enthalpy": -5.6, "minus_T_times_entropy": 55.9}, "the_same_rise_by_the_structures'_B3LYP-D4_kJ_per_mol": 96.1}, "rates": [{"celsius": 25, "barrier_by_ωB97M-V_kJ_per_mol": 83.9, "log10_of_the_rate_per_second_in_pure_water": {"ωB97M-V": -1.9, "PBE0-D3(BJ)": -0.9, "r²SCAN-D4": 0.3, "LC-ωPBE-D3(BJ)": -3.9, "ωB97M-V in C-PCM": -2.3}}, {"celsius": 80, "barrier_by_ωB97M-V_kJ_per_mol": 94.4, "log10_of_the_rate_per_second_in_pure_water": {"ωB97M-V": -1.1, "PBE0-D3(BJ)": 0.0, "r²SCAN-D4": 0.8, "LC-ωPBE-D3(BJ)": -2.8, "ωB97M-V in C-PCM": -1.5}}, {"celsius": 160, "barrier_by_ωB97M-V_kJ_per_mol": 110.0, "log10_of_the_rate_per_second_in_pure_water": {"ωB97M-V": -0.3, "PBE0-D3(BJ)": 0.6, "r²SCAN-D4": 1.2, "LC-ωPBE-D3(BJ)": -1.7, "ωB97M-V in C-PCM": -0.6}}], "net_reaction": {"about": "That bond's reaction with the neutral reagent, between separate molecules in the continuum with no explicit water, each at 1 mol/L but for water, which is pure. Against eight measured equilibria, ωB97M-V's net reactions are 28 kJ/mol (109%) too favourable for the four in which HF replaces a borate's OH, and 6 (47%) off on average for the rest.", "smiles": "O + O[Si](O)(O)[Si]([SiH3])([GeH3])[GeH3] >> O[Si](O)(O)O + [SiH3][SiH]([GeH3])[GeH3]", "free_energy_at_25_C_kJ_per_mol": {"ωB97M-V": -114.5, "PBE0-D3(BJ)": -94.7, "r²SCAN-D4": -109.9, "LC-ωPBE-D3(BJ)": -98.6, "CCSD(T)": -112.3, "ωB97M-V in C-PCM": -118.8}, "energy_without_thermal_terms_by_ωB97M-V_kJ_per_mol": -93.0}, "other_saddles_or_held_points": {"about": "These are the structures' own B3LYP-D4 energies, with no thermal terms, above the reactants' complex. None is on the paths above.", "list": [{"between": ["intermediate 2", "an adduct"], "is_a_saddle": true, "energy_kJ_per_mol": 95.4, "changing_bonds_ang": ["Si–Si 2.74"]}, {"between": ["the reactants' complex", "an adduct"], "is_a_saddle": true, "energy_kJ_per_mol": 96.5, "changing_bonds_ang": ["O–H 1.24", "O–H 1.47", "O–H 1.05", "O–H 1.18"]}, {"between": ["the reactants' complex", "intermediate 2"], "is_a_saddle": true, "energy_kJ_per_mol": 110.2, "changing_bonds_ang": ["Si–Si 3.01", "O–H 1.13", "O–H 1.30"]}]}, "starts_in_the_search": 9134, "series": ["Si(OH)₃ bound to a larger piece of Si or SiGe, in which what changes is the group that leaves", "Si(OH)₃–Si(SiH₃)(GeH₃)₂ with each etchant"], "structures_ang": {"the separate cluster": ["O 2.295 1.696 -0.668", "Si 1.050 1.460 0.389", "O 1.892 1.345 1.803", "O 0.004 2.736 0.398", "Si -0.239 -0.419 -0.098", "Si 1.203 -2.253 -0.294", "Ge -1.801 -0.771 1.679", "Ge -1.390 -0.039 -2.160", "H 2.082 1.806 -1.607", "H 1.396 1.192 2.622", "H 0.343 3.627 0.582", "H 1.978 -2.443 0.961", "H 2.163 -2.046 -1.411", "H 0.435 -3.497 -0.563", "H -1.061 -0.944 3.022", "H -2.755 0.435 1.801", "H -2.645 -2.037 1.421", "H -0.389 0.322 -3.277", "H -2.169 -1.298 -2.593", "H -2.391 1.125 -2.009"], "the reactants' complex": ["O -1.006 -1.684 0.274", "Si -1.451 -0.116 -0.027", "O -2.463 0.355 1.167", "O -2.341 0.005 -1.399", "Si 0.455 1.244 -0.135", "Si -0.210 3.440 -0.601", "Ge 1.660 1.231 1.934", "Ge 1.978 0.542 -1.844", "O -1.581 -0.017 3.681", "O -1.126 -1.169 -3.512", "O -0.157 -2.215 2.853", "O 0.279 -2.878 -1.808", "H -0.501 -2.164 -0.431", "H -2.155 0.271 2.111", "H -1.937 -0.372 -2.226", "H -0.916 3.509 -1.909", "H -1.137 3.945 0.449", "H 0.959 4.358 -0.661", "H 0.807 1.788 3.094", "H 2.926 2.110 1.819", "H 2.111 -0.197 2.309", "H 2.487 -0.894 -1.589", "H 1.331 0.584 -3.245", "H 3.209 1.474 -1.867", "H -1.023 -0.814 3.494", "H -0.945 0.683 3.896", "H -0.473 -0.555 -3.883", "H 0.195 -3.841 -1.899", "H -0.405 -2.099 1.906", "H 0.786 -1.994 2.887", "H -0.589 -1.830 -3.019", "H 1.234 -2.700 -1.816"], "saddle 1": ["O -2.449 -0.363 1.022", "Si -1.316 -0.469 -0.190", "O -0.406 -1.882 -0.205", "O -2.407 -0.798 -1.454", "Si -0.254 1.453 -1.005", "Si 0.551 2.952 0.600", "Ge 1.549 0.735 -2.408", "Ge -1.797 2.606 -2.429", "O 1.316 -3.072 1.531", "O 2.661 -0.659 1.310", "O -0.014 -0.055 1.651", "O -0.291 -2.065 3.544", "H -3.358 -0.484 0.707", "H -0.700 -2.510 -0.884", "H -2.055 -0.810 -2.356", "H 0.925 4.234 -0.059", "H -0.488 3.257 1.619", "H 1.757 2.433 1.293", "H 2.147 1.912 -3.211", "H 1.050 -0.322 -3.417", "H 2.700 0.097 -1.597", "H -1.205 3.941 -2.933", "H -2.154 1.752 -3.665", "H -3.112 2.927 -1.684", "H 1.529 -3.978 1.261", "H 0.685 -2.722 0.853", "H 2.883 -0.502 0.378", "H 2.416 -1.610 1.356", "H 0.954 -0.183 1.502", "H -0.231 -0.701 2.365", "H -1.155 -2.504 3.552", "H 0.269 -2.615 2.950"], "intermediate 1": ["O 0.751 0.795 -2.442", "Si 0.488 1.403 -0.887", "O 2.086 2.026 -0.633", "O -0.210 2.906 -0.645", "Si 0.554 -0.115 0.915", "Si 0.535 1.189 2.860", "Ge -1.132 -1.792 1.189", "Ge 2.618 -1.334 0.881", "O -2.008 -1.474 -2.320", "O 0.654 -1.977 -2.668", "O -3.046 1.621 0.727", "O -1.412 0.918 -1.293", "H 1.640 1.003 -2.770", "H 2.811 1.385 -0.638", "H 0.441 3.570 -0.374", "H 1.649 2.177 2.862", "H -0.742 1.951 2.961", "H 0.660 0.357 4.088", "H -2.574 -1.261 1.045", "H -1.013 -2.412 2.602", "H -0.955 -2.942 0.174", "H 2.922 -1.994 2.244", "H 2.565 -2.463 -0.175", "H 3.814 -0.422 0.521", "H -1.091 -1.828 -2.433", "H -1.641 0.001 -1.622", "H -2.435 -2.071 -1.687", "H 1.107 -2.338 -1.890", "H -3.237 0.808 1.223", "H -2.526 2.162 1.343", "H 0.772 -1.001 -2.597", "H -2.046 1.153 -0.562"], "saddle 2": ["O -1.643 0.307 -0.477", "Si -0.158 0.488 -1.238", "O -0.575 1.943 -2.051", "O 0.136 -0.355 -2.639", "Si 0.651 -1.883 0.163", "Si -0.673 -3.817 0.043", "Ge 0.876 -1.567 2.536", "Ge 2.822 -2.719 -0.439", "O 0.909 3.805 0.661", "O -2.936 2.446 0.683", "O -1.302 3.920 -0.636", "O 1.064 1.250 -0.387", "H -1.731 -0.484 0.074", "H -1.134 1.831 -2.834", "H 0.373 -1.287 -2.528", "H -2.067 -3.552 0.511", "H -0.182 -4.979 0.843", "H -0.796 -4.305 -1.364", "H 1.428 -2.781 3.332", "H -0.480 -1.207 3.201", "H 1.827 -0.384 2.860", "H 3.923 -1.643 -0.242", "H 3.304 -3.966 0.351", "H 2.889 -3.118 -1.938", "H 0.827 3.750 1.626", "H 1.060 2.877 0.357", "H -2.019 3.461 -0.065", "H -3.863 2.490 0.400", "H -1.024 3.168 -1.295", "H -0.471 4.009 -0.041", "H -2.575 1.613 0.289", "H 1.540 0.688 0.241"], "intermediate 2": ["O 3.451 0.816 0.699", "Si 2.592 0.620 -0.681", "O 3.593 0.972 -1.920", "O 1.347 1.662 -0.648", "Si -1.720 0.309 -0.378", "Si -3.793 1.363 -0.700", "Ge -1.230 -0.232 -2.676", "Ge -2.523 -1.868 0.281", "O 1.130 -2.001 1.672", "O 1.964 1.813 2.785", "O 0.055 0.182 2.397", "O 2.084 -0.946 -0.704", "H 4.267 0.317 0.852", "H 3.258 0.950 -2.829", "H 0.454 1.335 -0.367", "H -4.776 0.625 -1.554", "H -4.500 1.611 0.595", "H -3.646 2.708 -1.336", "H 0.012 -1.166 -2.800", "H -0.865 1.017 -3.526", "H -2.348 -0.960 -3.476", "H -3.055 -1.888 1.742", "H -3.673 -2.474 -0.575", "H -1.399 -2.945 0.254", "H 0.416 -2.629 1.468", "H 0.816 0.867 2.572", "H 2.370 1.688 3.658", "H 2.635 1.508 2.130", "H -0.435 0.455 1.555", "H 0.496 -0.730 2.157", "H 1.492 -1.733 0.795", "H 1.529 -1.248 -1.443"], "saddle 3": ["O 2.077 0.455 -0.017", "Si 2.028 1.827 0.873", "O 2.144 1.531 2.466", "O 3.232 2.803 0.361", "Si -0.867 -1.072 -1.164", "Si 0.615 -1.843 -2.814", "Ge -1.512 1.076 -2.032", "Ge -2.829 -2.378 -1.632", "O 1.678 -1.072 3.094", "O -1.536 1.609 2.044", "O -0.737 -0.888 1.905", "O 0.625 2.659 0.655", "H 1.319 -0.158 0.020", "H 2.011 0.601 2.773", "H 4.151 2.507 0.442", "H 0.031 -1.853 -4.188", "H 1.064 -3.241 -2.543", "H 1.853 -1.014 -2.892", "H -0.316 2.064 -2.125", "H -2.145 1.060 -3.450", "H -2.551 1.771 -1.112", "H -3.290 -2.339 -3.114", "H -4.049 -1.909 -0.795", "H -2.632 -3.878 -1.288", "H 2.303 -1.683 2.670", "H 1.638 -1.346 4.025", "H -1.040 0.072 2.025", "H -2.324 1.673 1.481", "H 0.164 -0.977 2.325", "H -0.630 -1.005 0.719", "H -0.829 2.073 1.540", "H 0.356 2.877 -0.253"], "the products' complex": ["O -1.860 -1.117 -0.274", "Si -1.069 -2.426 -0.859", "O -0.187 -2.075 -2.198", "O -0.176 -3.054 0.340", "Si 1.561 1.027 0.013", "Si 3.499 1.430 -1.240", "Ge -0.284 2.220 -0.928", "Ge 1.897 1.685 2.291", "O 0.310 -1.825 2.653", "O -3.430 0.282 -1.919", "O -1.626 0.032 2.199", "O -2.096 -3.551 -1.468", "H -2.446 -0.601 -0.894", "H 0.577 -1.488 -2.103", "H 1.269 -0.431 -0.025", "H 4.666 0.701 -0.673", "H 3.809 2.884 -1.232", "H 3.322 0.998 -2.652", "H 0.102 3.701 -1.129", "H -0.683 1.641 -2.302", "H -1.514 2.169 0.000", "H 0.559 2.037 2.973", "H 2.811 2.925 2.363", "H 2.563 0.545 3.092", "H 0.025 -2.561 1.185", "H 1.189 -1.419 2.695", "H -3.808 -0.266 -2.625", "H -2.869 0.926 -2.382", "H -1.298 0.937 2.087", "H -0.325 -1.065 2.597", "H -1.745 -0.313 1.282", "H -2.744 -3.946 -0.867"]}, "run_times": ["search by a learned potential (OrbMol-v2) plus a model of solvation (32 atoms): 593 s on 32 vCPUs (AMD EPYC).", "convergence of saddles, with the descents to their ends, by B3LYP-D4 in C-PCM water, in PySCF, 6 runs (32 atoms): 962 to 2,560 s each on 16 vCPUs (AMD EPYC, Intel Xeon).", "relaxation of the lowest candidates by B3LYP-D4 in C-PCM water, in PySCF, 4 runs (32 atoms): 771 to 1,185 s each on 16 vCPUs (AMD EPYC, Intel Xeon).", "vibrations by B3LYP-D4 in C-PCM water, in PySCF, 7 runs (32 atoms): 1,047 to 1,767 s each on 32 vCPUs (AMD EPYC, Intel Xeon).", "def2-TZVPD single points in PySCF, in four functionals in SMD water, and in ωB97M-V also in C-PCM and a vacuum, 10 runs (32 atoms): 816 to 1,286 s each on 8 vCPUs (AMD EPYC, Intel Xeon).", "search by a learned potential (OrbMol-v2) plus a model of solvation, 3 runs (12 to 20 atoms): 23 to 287 s each on 16 vCPUs (AMD EPYC).", "relaxation of the lowest candidates by B3LYP-D4 in C-PCM water, in PySCF (20 atoms): 490 s on 8 vCPUs (AMD EPYC).", "vibrations by B3LYP-D4 in C-PCM water, in PySCF, 2 runs (14 to 20 atoms): 206 to 478 s each on 16 vCPUs (AMD EPYC, Intel Xeon).", "relaxation of the lowest candidates by B3LYP-D4 in C-PCM water, in PySCF, 4 runs (3 to 14 atoms): 17 to 133 s each on 4 vCPUs (AMD EPYC).", "vibrations by B3LYP-D4 in C-PCM water, in PySCF, 3 runs (3 to 12 atoms): 7 to 235 s each on 4 vCPUs (AMD EPYC, Intel Xeon).", "search by a learned potential (OrbMol-v2) plus a model of solvation, 2 runs (3 to 9 atoms): 10 to 208 s each on 4 vCPUs (AMD EPYC).", "def2-TZVPD single points in PySCF, in four functionals in SMD water, and in ωB97M-V also in C-PCM and a vacuum, 5 runs (3 to 20 atoms): 18 to 472 s each on 4 vCPUs (AMD EPYC, Intel Xeon)."]}